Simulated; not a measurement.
{"formula": "Mg3N2", "space_group": "P6_3/mmc", "property": "band gap under pressure", "method": {"name": "r²SCAN, from cells of slightly less and more volume with the shape and atoms relaxed, at 0 K", "program": "dft", "known_error": "In our tests of r²SCAN on nine mostly stiff crystals without moments, the gap's dE/d ln V was on average 1.0 eV from the measured one and its dE/dP 7 meV per GPa, though a soft crystal's error per GPa can be many times that."}, "notes": ["The remaining notes are on the crystal's structure and ground state.", "The gap in r²SCAN is typically 20 to 30% too narrow, by our tests."], "caution": "The crystal's structure or ground state is in some doubt; see the notes after the results.", "structure": {"cell": {"a": 3.458, "c": 12.08}, "sites": [["Mg", "2b", 0, 0, 0.25], ["Mg", "4f", "1/3", "2/3", 0.0793], ["N", "2a", 0, 0, 0], ["N", "2c", "1/3", "2/3", 0.25]], "relaxed_in": "r²SCAN", "starting_structure": "a guess, made by putting other elements into another crystal's structure, and relaxing or resizing it with learned potentials"}, "values": {"gap_slope_with_pressure_meV_per_GPa": 47.3, "gap_slope_with_log_volume_eV": -5.49, "least_direct_gap_slope_with_log_volume_eV": -5.49, "hydrostatic_bulk_modulus_GPa": 116}, "ground_state": {"method": "r²SCAN", "program": "dft", "energy_above_hull_meV_per_atom": 67, "band_gap_eV": 1.94, "magnetic_order": "none"}, "notes_on_the_results": {"notes": ["With 2% less and more volume (steps of 0.02 in ln V), and the shape and atoms relaxed, the pressure changes by +2.41 and −2.23 GPa, which is a bulk modulus of 116 GPa. Each 1% of volume changes a by 0.31% and c by 0.38%.", "The r²SCAN gap changes by +111 meV when squeezed and by −109 meV when stretched, so dE/d ln V is −5.49 eV and dE/dP is 47.3 meV per GPa.", "The gap stays direct, so the least direct gap has nearly the same slope.", "The remaining notes are on the crystal's structure and ground state.", "The crystal lies 67 meV per atom above another structure of this formula, one from the Materials Project in space group Ia-3."]}, "run_times": {"this_property": ["r²SCAN relaxation in a fixed cell, 5 runs (10 atoms, 363 k-points): from 9 s to 11 s (both of those: 2 steps) on 4 vCPUs (AMD EPYC), summing to 51 s.", "r²SCAN single point with band energies, 3 runs (10 atoms, 98 k-points, bands at 44 k-points): 6 to 7 s each on 4 vCPUs (AMD EPYC), summing to 20 s.", "Together these used 4.7 vCPU-minutes."]}}